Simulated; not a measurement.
{"formula": "SrNi2V2O8", "space_group": "I4_1cd", "property": "electronic permittivity and Born charges", "method": {"name": "HSE06 perturbation theory, with the ions held, on the structure from r²SCAN+U (U = 2.4 eV on Ni and 1 eV on V), in its magnetic order", "program": "dft", "known_error": "In our tests of HSE06 on 15 magnetic insulators, beside four in which it gave no value or didn't finish, the electronic permittivity was typically 6% from the measured one, and no crystal's mean error was much over 10%, except in two compounds of Eu, whose values were 20 and 51% too high."}, "notes": ["The indices and the reflectance, at normal incidence, hold well below the gap and above the vibrations, and the polarisability is by Clausius and Mossotti's relation. A single permittivity is a mean over directions, and the single index and the reflectance follow from the mean electronic permittivity. The principal indices are listed lowest first, and the birefringence is their spread.", "Tensors have x along a and y in the plane of a and b, and a Born tensor is that of the atom at its site's listed position, with a row for each direction of the field. An element's sites are numbered in the structure's order.", "The structure's stability wasn't tested in HSE06.", "The remaining notes are on the crystal's structure and ground state.", "In our tests on oxides of divalent Mn or Ni, the gap in r²SCAN with a U was mostly too narrow, by up to 1.8 eV.", "r²SCAN+U can choose the wrong magnetic order, or give one to a crystal that really has none."], "structure": {"cell": {"a": 12.179, "c": 8.335}, "sites": [["Sr", "8a", 0, 0, 0], ["Ni", "16b", 0.1666, 0.17, 0.2809], ["V", "16b", 0.0797, 0.2592, 0.9097], ["O", "16b", 0.0037, 0.3521, 0.5035], ["O", "16b", 0.0015, 0.171, 0.3088], ["O", "16b", 0.1605, 0.3314, 0.7741], ["O", "16b", 0.1573, 0.1795, 0.0401]], "relaxed_in": "r²SCAN+U (U = 2.4 eV on Ni and 1 eV on V)", "starting_structure": "a measured one from the Crystallography Open Database"}, "values": {"electronic_permittivity": 4.19, "refractive_index": 2.05, "principal_refractive_indices": [2.031, 2.053, 2.053], "birefringence": 0.022, "reflectance_below_the_gap": 0.118, "electronic_polarisability_Å3_per_formula_unit": 19.0, "electronic_permittivity_tensor": [[4.22, 0, 0], [0, 4.22, 0], [0, 0, 4.13]], "born_charges_e": [{"site": "Sr", "mean": 2.75, "tensor": [[2.9, -0.11, 0], [0.17, 2.89, 0], [0, 0, 2.46]]}, {"site": "Ni", "mean": 2.37, "tensor": [[2.34, -0.03, 0.34], [0.04, 2.35, -0.35], [0.05, -0.07, 2.43]]}, {"site": "V", "mean": 3.98, "tensor": [[4.33, -0.05, 0], [-0.03, 3.74, 0.2], [-0.06, -0.28, 3.87]]}, {"site": "O1", "mean": -1.95, "tensor": [[-2.35, -1.03, -0.73], [-0.92, -1.97, -0.65], [-0.72, -0.72, -1.52]]}, {"site": "O2", "mean": -1.84, "tensor": [[-2.29, 1.06, 0.72], [0.9, -1.85, -0.52], [0.72, -0.64, -1.37]]}, {"site": "O3", "mean": -1.98, "tensor": [[-2.14, -0.73, 1.23], [-0.51, -1.45, 0.68], [1.02, 0.82, -2.34]]}, {"site": "O4", "mean": -1.96, "tensor": [[-2.06, 0.83, -1.17], [0.56, -1.55, 0.67], [-1.01, 0.89, -2.29]]}]}, "ground_state": {"method": "r²SCAN+U", "program": "dft", "energy_above_hull_meV_per_atom": 0, "magnetic_order": "antiferromagnetic"}, "run_times": {"this_property": ["HSE06 single point (52 atoms, 4 k-points, spin-polarised): 92 s on 16 vCPUs (AMD EPYC).", "HSE06 DFPT permittivity and Born charges with their ground state (52 atoms, 4 k-points, further k-points of its own for the field's response, spin-polarised): 11 min on 32 vCPUs (AMD EPYC).", "Together these used 6.5 vCPU-hours."]}}